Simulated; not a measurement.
{"formula": "Ca3Zn4Si4", "space_group": "Immm", "property": "Bader charges", "method": {"name": "r²SCAN, with Bader's analysis of the density", "program": "our DFT code", "known_error": "In our tests on over 100 crystals, our DFT code's and VASP's mean charges of an element differed by 0.01 e in the median, and by about 0.3 e at most, in perchlorates, where our DFT code's match a calculation with all the electrons."}, "notes": ["Sites are numbered by element in the order of the structure's list, and are given only where an element's atoms differ by 0.05 e or more.", "A Bader charge is not an oxidation state: in a salt it's usually smaller, and in an alloy it also counts how the atoms share the space.", "Our own script averages the atoms' charges, and gives any maximum of the density on a bond between two like atoms of a non-metal or metalloid to those atoms.", "Electrons between the atoms, as in an electride, count as an atom's unless the density has a maximum there."], "values": {"mean_charges_e": {"Ca": 1.4, "Zn": -0.17, "Si": -0.88}, "charges_of_unlike_sites_e": {"Zn1": 0.06, "Zn2": -0.4}, "mean_basin_volumes_Å3": {"Ca": 14.0, "Zn": 18.4, "Si": 24.7}}, "structure": {"cell": {"a": 4.149, "b": 4.206, "c": 24.574}, "sites": [["Ca", "2a", 0, 0, 0], ["Ca", "4j", 0.5, 0, 0.1468], ["Zn", "4i", 0, 0, 0.2504], ["Zn", "4j", 0.5, 0, 0.4055], ["Si", "4i", 0, 0, 0.4523], ["Si", "4j", 0.5, 0, 0.3084]], "relaxed_in": "r²SCAN", "starting_structure": "a calculated one from the Open Quantum Materials Database"}, "ground_state": {"method": "r²SCAN", "program": "our DFT code", "energy_above_hull_meV_per_atom": 3, "magnetic_order": "none"}, "run_times": {"this_property": ["Our DFT code, r²SCAN single point with Bader charges (11 atoms, 400 k-points): 39 s on 4 vCPUs (AMD EPYC)."]}}